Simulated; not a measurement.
{"formula": "TlMnInBr4", "space_group": "P2_1/m", "property": "magnetic ordering temperature, exchange couplings and magnons", "method": {"name": "r²SCAN+U+rVV10 (U = 1.7 eV on Mn) fit to collinear orders' energies, with a classical Monte Carlo", "program": "The DFT code and UppASD 6.0.2", "known_error": "On oxides and fluorides with a U it was mostly too low, and came within a quarter of the measured ordering temperature for 7 of 9 in our first test but only 1 of 11 in a second, where it gave 0.1 to 2 times the measured one, and it was far too high for a ferromagnetic iodide."}, "notes": ["These values belong to the calculated collinear order, which may well not be the real one, and another order would have others.", "The couplings are from the energies of collinear orders, with the relaxed crystal held. 17 runs were made, in cells of up to 28 atoms. The k-meshes have 12 to 24 points.", "The Curie–Weiss temperature is much rougher than an ordering temperature, and can have the wrong sign where couplings compete.", "A coupling's neighbours are the number of such pairs that an atom of its first site has, on average.", "With the same couplings, quantum spins S would have mean-field and Curie–Weiss temperatures (S + 1)/S times as large as these classical ones.", "With a U the couplings and magnons may still be too strong. Classical spins order too low, which can hide that in the temperature.", "The values leave out spin–orbit coupling.", "The remaining notes are on the crystal's structure and ground state.", "In our tests on five chlorides and bromides, the gap in r²SCAN with a U was up to 1.5 eV too narrow.", "With spin–orbit coupling a gap in r²SCAN+U+rVV10 is usually too narrow, so it needn't be nearer the real one than the gap without.", "r²SCAN+U+rVV10 can choose the wrong magnetic order, or give one to a crystal that really has none."], "caution": "Some of these results are doubtful; see the notes after them.", "values": {"neel_temperature_K": null, "mean_field_temperature_K": null, "curie_weiss_temperature_K": -6.3, "model_keeps_the_order": null, "magnon_bandwidth_meV": null, "mean_spins_with_what_they_induce_μB": {"Mn": 5.0}, "chief_couplings": [{"pair": "Mn–Mn", "distance_Å": 5.89, "neighbours": 2, "spins": "half opposed", "J_meV": -0.21}, {"pair": "Mn–Mn", "distance_Å": 6.77, "neighbours": 2, "spins": "half opposed", "J_meV": -0.14}, {"pair": "Mn–Mn", "distance_Å": 7.14, "neighbours": 2, "spins": "opposed", "J_meV": -0.14}, {"pair": "Mn–Mn", "distance_Å": 7.34, "neighbours": 2, "spins": "opposed", "J_meV": -0.24}, {"pair": "Mn–Mn", "distance_Å": 8.55, "neighbours": 2, "spins": "half opposed", "J_meV": -0.08}]}, "structure": {"cell": {"a": 7.143, "b": 7.34, "c": 9.249, "beta": 109.08}, "sites": [["Tl", "2e", 0.2057, 0.25, 0.042], ["Mn", "2e", 0.7846, 0.25, 0.2097], ["In", "2e", 0.2691, 0.25, 0.5693], ["Br", "2e", 0.5652, 0.25, 0.3696], ["Br", "2e", 0.6074, 0.25, 0.9283], ["Br", "4f", -0.0271, 0.0085, 0.7199]], "relaxed_in": "r²SCAN+U+rVV10 (U = 1.7 eV on Mn)", "starting_structure": "a calculated one from the Alexandria database"}, "ground_state": {"method": "r²SCAN+U+rVV10", "program": "dft", "energy_above_hull_meV_per_atom": 64, "magnetic_order": "antiferromagnetic"}, "notes_on_the_results": {"notes": ["They are fitted to E = −Σ J e·e over pairs of unit vectors, so a positive J favours parallel spins. There are 7 couplings, out to 9.2 Å, which take in those of longer bonds. Of the couplings, 2 are too small to tell from none, and taken as none. The fit misses the energies by 0.03 meV per spin, where those energies span 1.2 meV per spin. So large a misfit could hide weak couplings that matter, so the results are rough.", "All of one atom's couplings add up to: Mn +0.75 meV. In such a sum each counts as positive where it favours this order. In the model, parallel spins lie 1.2 meV per spin above this order, with the structure held.", "Cooled in UppASD, the model ends in a spiral or canted state, 0.01 meV per spin below this order. That gain is 3.0% of the cooled state's energy. In that state the Mn–Mn pairs at 5.89 Å that are parallel in this order have a mean cosine of −0.17, and the Mn–Mn pairs at 5.89 Å that are opposed in this order have a mean cosine of −0.17. The gain is under twice what the fit misses its own energies by, so it doesn't show which state is really lower.", "In a classical Monte Carlo (UppASD) the cooled state orders at 1.4 K, against 2.9 K in mean field. Since that state isn't the collinear order that was calculated, neither of its temperatures is given as a value. Many other orders have almost the same energy, and the order in which the simulated sample began may only be frozen in, so the Monte Carlo's figure is an upper bound.", "The remaining notes are on the crystal's structure and ground state.", "The ground state's band edges weren't searched for again with spin–orbit coupling, so its gap with that may be too wide."]}, "run_times": {"this_property": ["r²SCAN+U+rVV10 single point, 15 runs (28 atoms, 12 k-points, spin-polarised): 6 to 44 s each on 16 vCPUs, summing to 5.2 min.", "r²SCAN+U+rVV10 single point, 2 runs (14 atoms, 24 k-points, spin-polarised): 25 to 38 s each on 4 vCPUs (Intel Xeon).", "UppASD, classical Heisenberg Monte Carlo temperature scan with the model's ground state (4 spins and 20 couplings per cell, supercells of some thousands of spins): 58 s on 16 vCPUs (AMD EPYC).", "Together these used 1.7 vCPU-hours."]}}